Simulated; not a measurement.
{"formula": "V4Ru5Pd", "space_group": "P4/mmm", "property": "electric field gradients and quadrupole couplings", "method": {"name": "r²SCAN", "program": "our DFT code", "known_error": "In our tests on 74 crystals, none a known magnet or with a U, 83 quadrupole couplings lay typically 10% from the measured ones, but small ones can be far off, and in four salts with nearly degenerate d orbitals Fe's Mössbauer splittings were mostly 1.6 to 3 times too large."}, "notes": ["The gradients are for atoms at rest. Vzz is the tensor's principal value of largest size. A coupling is the size of eQVzz/h, for the isotope's tabulated quadrupole moment Q (Stone, IAEA, INDC(NDS)-0833, 2021). A site's number counts its element's sites in the structure's order.", "The gradient at Pd is what is left of large parts that cancel. In our repeats of gradients over 0.3 × 10²¹ V/m² that passed our other checks, our DFT code's and VASP's sizes differed by over a quarter at 3 of 36 sites of Pd and 12 of 55 of Pt.", "The gradients are those of the magnetic state, whose order, uneven filling of the orbitals or slight distortion can give a site a gradient or an asymmetry that the structure's symmetry forbids. Where it makes a site's atoms differ, the largest is given. An NQR line leaves out the hyperfine field of that order, which would split it."], "caution": "Some of these results are doubtful; see the notes after them.", "values": {"sites": {"V1": {"Vzz_1e21_V_per_m2": 0.05, "asymmetry": 0.0, "Vzz_axis": "along c", "isotope": "51V", "quadrupole_coupling_size_MHz": 0.065, "highest_NQR_line_MHz": 0.014}, "V2": {"Vzz_1e21_V_per_m2": 2.53, "asymmetry": 0.0, "Vzz_axis": "along c", "isotope": "51V", "quadrupole_coupling_size_MHz": 3.19, "highest_NQR_line_MHz": 0.683}, "Ru1": {"Vzz_1e21_V_per_m2": 0.43, "asymmetry": 0.0, "isotope": "101Ru", "quadrupole_coupling_size_MHz": 4.83, "highest_NQR_line_MHz": 1.45}, "Ru2": {"Vzz_1e21_V_per_m2": -0.75, "asymmetry": 0.0, "isotope": "101Ru", "quadrupole_coupling_size_MHz": 8.35, "highest_NQR_line_MHz": 2.5}, "Ru3": {"Vzz_1e21_V_per_m2": -2.47, "asymmetry": 0.0, "isotope": "101Ru", "quadrupole_coupling_size_MHz": 27.5, "highest_NQR_line_MHz": 8.24}, "Pd": {"Vzz_1e21_V_per_m2": 1.78, "asymmetry": 0.0, "isotope": "105Pd", "quadrupole_coupling_size_MHz": 28.4, "highest_NQR_line_MHz": 8.53}}}, "structure": {"cell": {"a": 2.989, "c": 15.305}, "sites": [["V", "2g", 0, 0, 0.0993], ["V", "2g", 0, 0, 0.2997], ["Ru", "1c", 0.5, 0.5, 0], ["Ru", "2h", 0.5, 0.5, 0.1946], ["Ru", "2h", 0.5, 0.5, 0.3792], ["Pd", "1b", 0, 0, 0.5]], "relaxed_in": "r²SCAN", "starting_structure": "a calculated one from the Alexandria database"}, "ground_state": {"method": "r²SCAN", "program": "our DFT code", "energy_above_hull_meV_per_atom": 67, "magnetic_order": "ferromagnetic", "kind_of_order_is_decided_in_this_method": false}, "notes_on_the_results": {"notes": ["At V1, a coarser mesh of k-points changes the gradient by 34%.", "By Löwdin's projections, V1's d orbitals hold 3.80 electrons, and dxy + dx²−y² − (dxz + dyz)/2 − dz² is 0.00, with z along the axis of Vzz; V2's d orbitals hold 3.81 electrons, and dxy + dx²−y² − (dxz + dyz)/2 − dz² is +0.14, with z along the axis of Vzz. These counts move charge from anions to cations, so they compare only between sites with like neighbours, and to about 0.03 electron. A positive imbalance makes Vzz more positive, but uneven p orbitals, which aren't counted, often outweigh it.", "At Ru1, Ru2, Ru3 and Pd, a coarser mesh of k-points may change the gradient by up to a quarter, or by 0.04 × 10²¹ V/m² where it is small.", "The remaining notes are on the crystal's structure and ground state.", "The magnetic order is undecided, since the lowest states are too close to rank with confidence. DFT often gives a metal weak moments that the real one lacks, so this one's may not be real."]}, "run_times": {"this_property": ["Our DFT code, r²SCAN single point with electric field gradients, 2 runs (10 atoms, spin-polarised): 49 s (1,350 k-points) and 50 s (2,888 k-points) on 16 vCPUs.", "Our DFT code, r²SCAN single point (10 atoms, 676 k-points, spin-polarised): 40 s on 16 vCPUs (Intel Xeon).", "Together these used 37 vCPU-minutes."]}}